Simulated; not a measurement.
{"material": "amorphous SiO₂/largely crystalline HfO₂ with an oxide layer of 50% Ba and 50% Nd", "family": "dipole layers between amorphous silica and largely crystalline hafnia", "design": {"dopant": "Ba", "codopant": "Nd", "share": 50}, "added_cations_1e14_per_cm2": {"Ba": 3.63, "Nd": 3.63}, "method": "Learned potentials made this structure. NEP89 quenched the two films, and PET-MAD relaxed them, and then, with every mass set to 25 u, melted the middle of the stack at 5000 K, held it at 3200 K for 4.5 ps, cooled it to 1400 K in 9 ps and then to 100 K, and relaxed it. r²SCAN in our DFT code at 500 eV (PAW, Γ point, dipole correction) then relaxed it for up to 12 steps, towards 0.12 eV/Å. Atoms tagged 0 stayed where the potentials put them, and those tagged 2 moved as one body. The undoped stacks' and crystalline oxides' values were calculated beforehand in our DFT code, with the same PAW files. A threshold shift is the vacuum step of a blank, which is the same stack with a layer of HfO₂, less this stack's. The learned potential is poor for open 4f shells, so it melted La in place of Nd, and only the DFT relaxation tells the two apart. There Nd is trivalent, with its 4f electrons held in the core, so their levels are left out of the gap.", "check_against_measurements": "This method missed its check: for six elements, differences between mean shifts were 0.32 V off, where 0.25 was allowed and predicting no change gives 0.44. That supports a large change's direction, and not its size. The other quantities are unchecked. No measured shift was compared for Ba. No measured shift was compared for Nd.", "limits": "There is no silicon channel, gate metal or fixed charge, and the layer was put at the interface by hand. The potentials have no explicit long-range electrostatics. PET-MAD's energies favour large dipoles more than r²SCAN's do, so it probably exaggerates differences between layers. The slab's free faces can set its gap. The melt's height is fixed by an assumed volume for each oxide, which the added thickness mostly repeats.", "note": "This is one small glass. Its step scatters from glass to glass by 0.6 to 1.2 V, depending on the layer, so only the mean of many is a prediction. A state's shares are as our DFT code divides it among the atoms, and another division would give other shares.", "caution": "Some of these results are doubtful; see the notes after them.", "zero_of_the_shifts": "The blank only adds HfO₂ to HfO₂, which should shift nothing, yet its vacuum step lies 0.26 ± 0.05 V from that of the stack with no layer, for an unknown cause. So the zero of these shifts is unsure by about that much, and those from the blank were mostly more negative than the measured ones.", "threshold_shift_of_all_cells_V": {"mean": -1.04, "standard_error": 0.076, "cells": 128, "mean_from_the_stack_with_no_layer": -0.775}, "r2SCAN": {"vacuum_step_hafnia_less_silica_eV": -1.168, "slab_gap_eV": 3.485, "highest_filled_state_shares": {"O": 0.87, "Si": 0.02, "Hf": 0.0, "Nd": 0.03, "Ba": 0.07}, "lowest_empty_state_shares": {"O": 0.4, "Si": 0.0, "Hf": 0.56, "Nd": 0.03, "Ba": 0.0}, "threshold_shift_V": -0.528, "largest_force_left_eV_per_angstrom": 0.107, "dopants": {"Ba": {"effective_coordination_number": 4.7, "oxygen_bond_angstrom": 2.657, "share_of_its_oxygens_on_Si": 0.67, "share_of_its_oxygens_on_Hf": 0.28}, "Nd": {"effective_coordination_number": 4.58, "oxygen_bond_angstrom": 2.349, "share_of_its_oxygens_on_Si": 0.58, "share_of_its_oxygens_on_Hf": 0.42}}, "Si_O_Si_bridges": 42, "oxygens_on_one_Si": 12, "O_O_bonds": 0}, "structure_from_the_learned_potentials": {"cell_angstrom": [10.5, 10.5, 30.0], "elements": "O O O O O Si Si O O O O O O O Si O O Si O O O Si Si Si Si O O Si O O O Si O Si O O O O O O O Si O O O Si O Si O O Si Si O O Si O Si O O Si Si O O O Si O Si O O Si O Si O O O O Hf Hf O Hf Hf O O O O O O O O Hf O O Hf Hf O Hf O Hf Hf O O O Hf O Hf Hf O Hf O Hf O O O O Hf O Hf Hf O Hf O Hf O Hf O O O O O O O O O O O O O O O Hf Hf Hf O O Nd Nd Nd Ba Ba O O Nd O O O Ba Ba O O O O O", "tags": "000100001100000111100001011101001111100100100110101111101101001110011110211212212211111222212122211111211222112122121222111211122212112221212112111111111111111111", "positions_angstrom": [[8.595, 2.858, 5.455], [7.49, 2.323, 7.765], [4.572, 2.184, 8.05], [4.373, 4.017, 13.74], [8.938, 7.068, 8.707], [7.246, 3.088, 6.356], [4.482, 1.883, 6.46], [7.182, 4.684, 6.639], [5.711, 1.788, 12.875], [4.732, 8.839, 10.209], [0.291, 10.341, 8.12], [3.583, 8.041, 6.003], [9.866, 8.601, 6.414], [5.073, 6.066, 6.567], [10.054, 2.414, 6.057], [9.828, 4.455, 11.901], [1.437, 5.519, 13.038], [4.183, 3.04, 9.421], [3.13, 1.811, 12.662], [5.875, 2.416, 5.776], [7.478, 7.368, 6.605], [3.532, 6.531, 6.607], [8.811, 2.454, 8.687], [6.064, 9.209, 11.115], [6.568, 6.095, 7.142], [8.821, 3.807, 9.529], [2.858, 2.448, 10.073], [2.335, 1.489, 11.258], [2.935, 6.519, 8.128], [3.863, 4.656, 9.526], [10.207, 0.818, 5.719], [3.209, 9.513, 6.591], [4.418, 1.803, 15.048], [0.658, 8.403, 11.167], [2.882, 8.348, 14.531], [0.799, 1.619, 11.463], [8.965, 1.136, 9.621], [2.65, 5.409, 5.794], [6.499, 6.269, 8.763], [5.483, 2.725, 10.361], [4.184, 0.282, 6.215], [2.167, 3.931, 6.335], [1.355, 5.336, 10.279], [8.343, 9.506, 8.232], [10.048, 2.59, 7.667], [7.653, 6.813, 9.772], [2.87, 0.043, 10.691], [9.527, 10.202, 9.129], [7.748, 5.648, 10.924], [0.786, 3.398, 5.631], [4.328, 2.431, 13.56], [1.321, 8.784, 14.261], [10.07, 9.407, 10.448], [2.049, 8.18, 10.322], [0.554, 5.542, 11.72], [2.064, 4.099, 7.969], [3.208, 9.257, 9.811], [1.007, 9.001, 12.623], [1.741, 9.798, 5.995], [8.478, 4.191, 11.047], [8.673, 8.107, 7.438], [3.147, 9.31, 8.193], [10.382, 7.006, 11.398], [5.753, 8.874, 12.634], [7.141, 6.611, 15.645], [3.262, 2.797, 5.93], [2.335, 5.307, 9.04], [7.223, 8.199, 10.501], [6.607, 0.309, 10.969], [6.363, 1.887, 11.404], [7.346, 8.189, 15.514], [0.245, 10.005, 6.53], [3.875, 2.727, 24.478], [4.566, 2.804, 20.663], [8.482, 5.737, 15.315], [1.433, 2.726, 24.539], [8.949, 1.144, 20.377], [2.582, 4.476, 24.113], [9.082, 7.975, 22.524], [1.012, 9.828, 19.248], [10.494, 6.225, 23.014], [9.123, 9.731, 24.474], [2.15, 9.245, 17.748], [2.492, 6.512, 20.184], [7.707, 2.855, 11.649], [5.033, 9.727, 20.764], [2.061, 1.337, 19.265], [9.122, 2.73, 24.477], [6.681, 2.728, 24.532], [2.581, 0.975, 24.112], [6.362, 0.978, 22.713], [4.979, 6.255, 20.888], [7.828, 4.477, 24.106], [3.655, 4.644, 20.208], [1.433, 9.724, 24.537], [10.496, 2.727, 23.008], [9.085, 0.984, 22.521], [0.382, 2.826, 18.617], [3.666, 0.951, 20.372], [7.803, 6.192, 20.546], [0.868, 3.106, 16.778], [10.232, 0.713, 18.619], [2.582, 7.974, 24.114], [6.79, 4.344, 19.385], [0.904, 6.033, 19.007], [5.244, 6.228, 23.004], [6.358, 4.478, 22.715], [7.829, 7.977, 24.106], [4.77, 7.855, 18.845], [6.557, 2.366, 18.986], [3.834, 0.978, 22.527], [9.968, 9.743, 20.839], [6.682, 6.228, 24.53], [3.875, 9.73, 24.484], [9.027, 7.805, 20.408], [3.833, 7.982, 22.527], [3.705, 8.017, 20.534], [7.831, 0.978, 24.104], [1.11, 0.977, 22.723], [10.497, 9.725, 23.008], [10.316, 6.267, 20.9], [8.614, 4.26, 20.391], [10.261, 2.723, 20.861], [5.244, 2.727, 23.005], [1.615, 6.217, 17.144], [9.904, 4.758, 18.763], [8.73, 2.644, 18.86], [1.108, 4.478, 22.727], [1.435, 6.225, 24.545], [3.878, 6.228, 24.481], [7.411, 8.218, 19.126], [6.683, 9.728, 24.532], [4.902, 0.975, 18.818], [2.453, 9.623, 20.639], [9.08, 4.484, 22.522], [3.831, 4.482, 22.524], [9.123, 6.227, 24.486], [7.541, 2.536, 20.975], [1.11, 7.972, 22.725], [5.915, 9.627, 18.715], [5.244, 9.728, 23.009], [6.281, 6.279, 19.124], [7.412, 0.418, 19.225], [6.36, 7.979, 22.715], [6.068, 10.152, 14.694], [3.506, 7.726, 16.738], [5.172, 4.158, 16.156], [2.467, 1.025, 16.399], [9.34, 9.402, 16.42], [4.474, 5.085, 18.47], [8.048, 0.322, 14.803], [0.216, 5.416, 15.333], [6.678, 6.157, 17.181], [0.888, 10.225, 14.857], [10.452, 7.98, 18.929], [9.613, 0.702, 12.86], [4.216, 6.454, 12.813], [5.189, 9.531, 16.88], [0.337, 7.665, 14.902], [6.38, 2.685, 17.087], [5.74, 6.149, 14.885], [1.879, 4.146, 19.432]]}, "structure_after_r2SCAN": {"cell_angstrom": [10.5, 10.5, 30.0], "elements": "O O O O O Si Si O O O O O O O Si O O Si O O O Si Si Si Si O O Si O O O Si O Si O O O O O O O Si O O O Si O Si O O Si Si O O Si O Si O O Si Si O O O Si O Si O O Si O Si O O O O Hf Hf O Hf Hf O O O O O O O O Hf O O Hf Hf O Hf O Hf Hf O O O Hf O Hf Hf O Hf O Hf O O O O Hf O Hf Hf O Hf O Hf O Hf O O O O O O O O O O O O O O O Hf Hf Hf O O Nd Nd Nd Ba Ba O O Nd O O O Ba Ba O O O O O", "tags": "000100001100000111100001011101001111100100100110101111101101001110011110211212212211111222212122211111211222112122121222111211122212112221212112111111111111111111", "positions_angstrom": [[8.595, 2.858, 5.455], [7.49, 2.323, 7.765], [4.572, 2.184, 8.05], [4.266, 4.032, 13.602], [8.938, 7.068, 8.707], [7.246, 3.088, 6.356], [4.482, 1.883, 6.46], [7.182, 4.684, 6.639], [5.582, 1.765, 12.776], [4.714, 8.795, 10.186], [0.291, 10.341, 8.12], [3.583, 8.041, 6.003], [9.866, 8.601, 6.414], [5.073, 6.066, 6.567], [10.054, 2.414, 6.057], [9.808, 4.435, 11.883], [1.369, 5.516, 13.046], [4.186, 3.056, 9.405], [2.975, 1.825, 12.622], [5.875, 2.416, 5.776], [7.478, 7.368, 6.605], [3.532, 6.531, 6.607], [8.811, 2.454, 8.687], [6.037, 9.221, 11.084], [6.568, 6.095, 7.142], [8.798, 3.811, 9.523], [2.868, 2.449, 10.044], [2.272, 1.473, 11.176], [2.935, 6.519, 8.128], [3.857, 4.671, 9.531], [10.207, 0.818, 5.719], [3.209, 9.513, 6.591], [4.323, 1.834, 14.948], [0.622, 8.397, 11.131], [2.762, 8.372, 14.438], [0.722, 1.564, 11.248], [8.947, 1.132, 9.608], [2.65, 5.409, 5.794], [6.499, 6.269, 8.763], [5.506, 2.785, 10.319], [4.184, 0.282, 6.215], [2.167, 3.931, 6.335], [1.368, 5.324, 10.29], [8.343, 9.506, 8.232], [10.048, 2.59, 7.667], [7.65, 6.821, 9.771], [2.895, 0.039, 10.674], [9.527, 10.202, 9.129], [7.741, 5.652, 10.919], [0.786, 3.398, 5.631], [4.215, 2.442, 13.459], [1.207, 8.818, 14.178], [10.026, 9.375, 10.422], [2.021, 8.175, 10.293], [0.525, 5.531, 11.702], [2.064, 4.099, 7.969], [3.195, 9.244, 9.804], [0.971, 9.05, 12.547], [1.741, 9.798, 5.995], [8.446, 4.186, 11.04], [8.673, 8.107, 7.438], [3.147, 9.31, 8.193], [10.363, 6.991, 11.367], [5.69, 8.928, 12.601], [6.965, 6.675, 15.446], [3.262, 2.797, 5.93], [2.335, 5.307, 9.04], [7.202, 8.2, 10.501], [6.565, 0.316, 10.9], [6.331, 1.888, 11.356], [7.104, 8.265, 15.392], [0.245, 10.005, 6.53], [3.587, 2.768, 24.221], [4.273, 2.852, 20.427], [8.326, 5.857, 15.106], [1.145, 2.768, 24.282], [8.696, 1.178, 20.119], [2.294, 4.517, 23.856], [8.795, 8.017, 22.267], [0.768, 9.868, 19.037], [10.206, 6.266, 22.757], [8.835, 9.772, 24.218], [1.964, 9.233, 17.607], [2.246, 6.557, 19.918], [7.673, 2.852, 11.648], [4.774, 9.766, 20.502], [1.816, 1.377, 19.02], [8.835, 2.772, 24.22], [6.393, 2.769, 24.275], [2.294, 1.017, 23.855], [6.074, 1.02, 22.456], [4.715, 6.296, 20.624], [7.54, 4.519, 23.849], [3.406, 4.687, 19.923], [1.145, 9.766, 24.28], [10.208, 2.769, 22.751], [8.797, 1.025, 22.264], [0.13, 2.866, 18.35], [3.415, 0.999, 20.124], [7.562, 6.23, 20.297], [0.628, 3.166, 16.518], [10.002, 0.752, 18.373], [2.294, 8.016, 23.857], [6.515, 4.382, 19.158], [0.647, 6.069, 18.776], [4.956, 6.27, 22.747], [6.07, 4.52, 22.458], [7.541, 8.018, 23.849], [4.542, 7.888, 18.6], [6.325, 2.405, 18.71], [3.547, 1.02, 22.27], [9.716, 9.78, 20.592], [6.394, 6.27, 24.273], [3.587, 9.772, 24.227], [8.773, 7.846, 20.156], [3.546, 8.023, 22.27], [3.442, 8.068, 20.277], [7.544, 1.02, 23.847], [0.822, 1.018, 22.466], [10.21, 9.767, 22.751], [10.065, 6.32, 20.651], [8.351, 4.286, 20.142], [10.002, 2.762, 20.607], [4.956, 2.769, 22.748], [1.395, 6.244, 16.928], [9.655, 4.79, 18.529], [8.481, 2.679, 18.606], [0.82, 4.52, 22.47], [1.147, 6.267, 24.288], [3.59, 6.27, 24.224], [7.16, 8.253, 18.888], [6.395, 9.77, 24.275], [4.648, 1.024, 18.568], [2.193, 9.674, 20.433], [8.792, 4.525, 22.265], [3.543, 4.523, 22.267], [8.835, 6.268, 24.229], [7.286, 2.557, 20.707], [0.822, 8.013, 22.468], [5.671, 9.671, 18.464], [4.956, 9.77, 22.752], [6.055, 6.324, 18.891], [7.176, 0.445, 18.952], [6.072, 8.02, 22.458], [5.919, 10.202, 14.579], [3.258, 7.716, 16.589], [5.038, 4.26, 15.94], [2.379, 1.05, 16.273], [9.154, 9.431, 16.255], [4.211, 5.117, 18.157], [7.925, 0.392, 14.661], [0.042, 5.462, 15.16], [6.49, 6.149, 16.961], [0.775, 10.26, 14.774], [10.2, 8.021, 18.682], [9.589, 0.796, 12.86], [4.098, 6.491, 12.649], [4.924, 9.592, 16.644], [0.184, 7.712, 14.752], [6.242, 2.743, 16.841], [5.587, 6.193, 14.669], [1.628, 4.185, 19.179]]}, "notes_on_the_results": {"known_limit": "Where our DFT code holds a lanthanide's 4f shell in the core, it uses pslibrary's PAW files with an added f projector. That projector was set by agreement with VASP, so a repeat in VASP isn't wholly independent. "}, "run_times": ["melt and quench of 2 cells with the learned potential PET-MAD, 64 runs (162 atoms): 2,136 to 4,537 s each on 4 vCPUs (AMD EPYC, Intel Xeon).", "r²SCAN relaxation in our DFT code, 128 runs (162 atoms): 134 to 1,223 s each on 16 vCPUs (AMD EPYC, Intel Xeon).", "HSE06 single point in our DFT code, 4 runs (162 atoms): 414 to 756 s each on 16 vCPUs (AMD EPYC, Intel Xeon)."]}